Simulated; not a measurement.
{"material": "amorphous Al₄₂Si₄₁Ta₁₇ oxide", "family": "silicate, aluminate and oxynitride glasses", "design": {"Al": 42, "Mg": 0, "Sr": 0, "La": 0, "Y": 0, "Sc": 0, "Ta": 17, "Ti": 0, "nitrogen": 0}, "nominal_atomic_percent": {"Al": 14.61, "Si": 14.26, "Ta": 5.91, "O": 65.22}, "method": "A learned potential (a NEP fitted to r²SCAN) cooled 16 melts of about 400 atoms from 3593 K at 7 K/ps in LAMMPS. Anions were kept from pairing in the melts, and any percentage of N in the name is of the anions. The densities and neighbours are the potential's, at 300 K, over the 16 that stayed amorphous. The mean coordination counts the anions around a cation, which lie within 2.4 Å of Al, 2.1 Å of Si and 2.6 Å of Ta. The neighbours are counted in the same way. The rest are means over small cells, which the potential quenched faster. r²SCAN in the DFT code relaxed the atoms without spin, in a cell whose volume the potential had set, and HSE06 was run on the result. A gap lies between a cell's highest filled and lowest empty levels at Γ, so tail and defect states count. The formation energy is from the elements' crystals and O₂ and N₂ molecules, with no correction. The quench is many orders of magnitude faster than any real melt's, and the glass has no hydrogen or pores, so a deposited film may be denser or lighter. This composition may crystallise or unmix when it is really melted.", "check_against_measurements": {"summary": "This method's density was compared with 56 measurements on bulk silicate, aluminate and oxynitride glasses, of which 23 were new after the potential's last refit. It was 4% low on average and 11% low at worst, in the only glass with Ta, and a change between two glasses was off by 3.7% (root mean square). Only one glass had Ti, and every one with nitrogen also had Mg, Sr, Sc, Y or La. The number density is the same quantity over the known mean mass, so it has the same errors. No deposited film was compared, and nor was any gap, formation energy or coordination number.", "properties": {"density": {"bar": "met", "least_change_taken_as_resolved": "8%"}, "number density": {"bar": "met", "least_change_taken_as_resolved": "8%"}}}, "density_g_per_cm3": {"mean": 3.384, "standard_error": 0.014}, "atoms_per_nm3": {"mean": 70.083, "standard_error": 0.296}, "mean_coordination": {"mean": 4.289, "standard_error": 0.01}, "formation_energy_ev_per_atom": {"mean": -2.98, "standard_error": 0.008}, "r2scan_gap_ev": {"mean": 4.078, "standard_error": 0.194}, "hse06_gap_ev": {"mean": 5.286, "standard_error": 0.202}, "each_glass_density_g_per_cm3": [3.363, 3.35, 3.517, 3.364, 3.439, 3.353, 3.354, 3.458, 3.324, 3.39, 3.372, 3.429, 3.283, 3.36, 3.399, 3.388], "neighbours": {"Al": {"O": {"number": 4.236, "distance_angstrom": 1.8}}, "Si": {"O": {"number": 4.004, "distance_angstrom": 1.629}}, "Ta": {"O": {"number": 5.106, "distance_angstrom": 1.966}}}, "small_cells": {"asked": 6, "relaxed": 6, "with_hse06": 6, "whose_relaxation_ended_early": 0, "with_crystalline_order": 0}, "run_times": ["a learned potential's quench at 7 K/ps in LAMMPS, 4 melts to a run, 4 runs (399 to 400 atoms): 3,252 to 3,328 s each on 4 vCPUs (AMD EPYC).", "a learned potential's quench of 6 small cells in LAMMPS (78 atoms): 196 s on 4 vCPUs (AMD EPYC).", "r²SCAN relaxation, 6 runs (77 to 80 atoms): 27 to 79 s each on 16 vCPUs (Intel Xeon).", "r²SCAN single point, 6 runs (77 to 80 atoms): 9 to 16 s each on 16 vCPUs (Intel Xeon).", "HSE06 single point, 6 runs (77 to 80 atoms): 23 to 40 s each on 16 vCPUs (Intel Xeon)."]}